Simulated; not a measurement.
{"formula": "Hf2FeGe2", "space_group": "C2/m", "property": "Bader charges", "method": {"name": "r²SCAN, with Bader's analysis of the density", "program": "our DFT code", "known_error": "In our tests on over 100 crystals, our DFT code's and VASP's mean charges of an element differed by 0.01 e in the median, and by about 0.3 e at most, in perchlorates, where our DFT code's match a calculation with all the electrons."}, "notes": ["Sites are numbered by element in the order of the structure's list, and are given only where an element's atoms differ by 0.05 e or more.", "A Bader charge is not an oxidation state: in a salt it's usually smaller, and in an alloy it also counts how the atoms share the space.", "Our own script averages the atoms' charges, and gives any maximum of the density on a bond between two like atoms of a non-metal or metalloid to those atoms.", "Electrons between the atoms, as in an electride, count as an atom's unless the density has a maximum there.", "The values leave out spin–orbit coupling.", "The remaining notes are on the crystal's structure and ground state.", "r²SCAN puts the magnetic metals Cr, Fe and Co too low in energy beside many of their compounds, so one that has been made can seem unstable, most of all where that element is among its competing phases.", "r²SCAN can give a metal moments that are too large, or that the real one lacks, and can choose the wrong order."], "caution": "The crystal's structure or ground state is in some doubt; see the notes after the results.", "values": {"mean_charges_e": {"Hf": 1.42, "Fe": -0.3, "Ge": -1.27}, "charges_of_unlike_sites_e": {"Hf1": 1.48, "Hf2": 1.36, "Ge1": -1.04, "Ge2": -1.5}, "mean_basin_volumes_Å3": {"Hf": 15.2, "Fe": 13.5, "Ge": 19.8}}, "structure": {"cell": {"a": 9.986, "b": 3.94, "c": 9.63, "beta": 118.23}, "sites": [["Hf", "4i", 0.0038, 0, 0.3275], ["Hf", "4i", 0.1878, 0, 0.1002], ["Fe", "4i", 0.2851, 0, 0.6338], ["Ge", "4i", 0.3537, 0, 0.4234], ["Ge", "4i", 0.4789, 0, 0.1214]], "relaxed_in": "r²SCAN", "starting_structure": "a calculated one from the Alexandria database"}, "ground_state": {"method": "r²SCAN", "program": "our DFT code", "energy_above_hull_meV_per_atom": 40, "magnetic_order": "antiferromagnetic"}, "notes_on_the_results": {"notes": ["The remaining notes are on the crystal's structure and ground state.", "In its magnetic order, a distortion shifts atoms by up to 0.03 Å, which is averaged out in the structure that is given."]}, "run_times": {"this_property": ["Our DFT code, r²SCAN single point with Bader charges (40 atoms, 200 k-points, spin-polarised): 22 min on 16 vCPUs (AMD EPYC)."]}}